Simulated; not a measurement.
{"formula": "SnI2O6F2", "space_group": "P2_1", "property": "spontaneous polarisation and its reversal", "method": {"name": "r²SCAN+rVV10, by the Berry phase along a path from a relaxed non-polar structure, at 0 K", "program": "The DFT code, with our own scripts for that structure, the path, the branch and the barrier", "known_error": "In our tests on 22 ferroelectric phases, the polarisation at 0 K was typically 28% from the one measured at finite temperature and usually too high, by half or more in all five with barriers under 5 meV per atom. At worst it was 6.6 times the measured one in SrBi₂Ta₂O₉ and 3.5 times in Sn₂P₂S₆, or 1.9 and 2.3 times other published values, which we took up only after seeing those misses. No measurement tests the barrier or the field."}, "notes": ["The polarisation is the change from the reference, a non-polar structure halfway to the reversed crystal, on the one branch that the Berry phase follows over 7 points of a path from there to the crystal, which are interpolated and not relaxed. It is the charge that this route carries, and one that moves other atoms, or turns whole molecules, can give another size or the opposite sign.", "The reference was relaxed with its symmetry held, and is given with its own axes, origin and order of sites.", "The reference is the top of the path. Another route could be easier.", "The ideal field comes from the path's steepest slope of the energy against the polarisation, with the whole crystal turning over at once. Real crystals switch at far lower fields, by moving the walls between domains, if they don't break down first.", "Of six far references that were found, DFT was given only the one that a learned potential, PET-OMat, chose after relaxing each itself. No value here is the potential's.", "References were sought only in the crystal's primitive cell. An antipolar order that needs a larger cell wasn't tried, and could lie far lower, even below the crystal.", "Where a cation has a lone pair, as Pb, Bi and Sn can, r²SCAN can greatly overstate the polar distortion, as it did in PbTiO₃ and Sn₂P₂S₆.", "The values leave out spin–orbit coupling.", "The remaining notes are on the crystal's structure and ground state.", "The gap in r²SCAN+rVV10 is typically 20 to 30% too narrow, by our tests."], "caution": "Some of these results are doubtful; see the notes after them.", "structure": {"cell": {"a": 5.421, "b": 9.868, "c": 6.157, "beta": 104.79}, "sites": [["Sn", "2a", 0.1947, 0, 0.289], ["I", "2a", 0.1966, 0.3885, 0.358], ["I", "2a", 0.4115, 0.619, 0.0592], ["O", "2a", 0.0512, 0.8741, 0.4869], ["O", "2a", 0.1393, 0.5667, 0.2856], ["O", "2a", 0.1402, 0.607, 0.8092], ["O", "2a", 0.3463, 0.1349, 0.1058], ["O", "2a", 0.4628, 0.4025, 0.6116], ["O", "2a", 0.4769, 0.4412, 0.1241], ["F", "2a", 0.0978, 0.8634, 0.0479], ["F", "2a", 0.2931, 0.1363, 0.5338]], "relaxed_in": "r²SCAN+rVV10", "starting_structure": "a measured one from the Crystallography Open Database"}, "values": {"spontaneous_polarisation_μC_per_cm2": 2.8, "switching_barrier_upper_bound_meV_per_atom": 4.6, "polar_well_depth_upper_bound_meV_per_atom": 4.6, "ideal_switching_field_upper_bound_MV_per_cm": 27.9, "its_components_along_the_axes_μC_per_cm2": {"b": -2.8}, "quanta_between_branches_μC_per_cm2": {"b": 49.6}, "shifts_along_the_polarisation_Å": {"Sn": 0.0, "I1": -0.02, "I2": -0.05, "O1": -0.05, "O2": -0.07, "O3": -0.07, "O4": -0.04, "O5": -0.02, "O6": -0.01, "F1": 0.04, "F2": -0.04}, "reference_band_gap_eV": 4.08, "reference_energy_above_the_crystal_meV_per_atom": 4.6, "reference_structure": {"space_group": "P2_1/c", "cell": {"a": 5.394, "b": 10.123, "c": 7.086, "beta": 123.28}, "sites": [["Sn", "2a", 0, 0, 0], ["I", "4e", 0.2555, 0.1136, 0.6493], ["O", "4e", 0.2438, 0.0996, 0.9038], ["O", "4e", 0.253, 0.5595, 0.0814], ["O", "4e", 0.336, 0.6306, 0.6902], ["F", "4e", 0.1481, 0.1324, 0.2459]]}}, "ground_state": {"method": "r²SCAN+rVV10", "program": "dft", "energy_above_hull_meV_per_atom": 0, "magnetic_order": "none"}, "notes_on_the_results": {"notes": ["The shifts of the crystal's sites run from the reference to the crystal, and are measured from the mean of the F atoms. The largest shift in any direction is 0.49 Å, of O.", "The path has a gap at every point that was calculated.", "The search went on to far references, which take a large shear, or a shift of over 1.2 Å for some atom or 0.56 Å as a root mean square. Their paths' values are printed only for comparison, since a real crystal may well not switch by so long a route.", "A far one, in space group Pnnm, lies 165 meV per atom above the crystal. Its unrelaxed path's barrier is 165 meV per atom, and it carries 2.8 μC/cm²."]}, "run_times": {"this_property": ["r²SCAN+rVV10 relaxation, 5 runs (22 atoms): from 12 s (36 k-points, 2 steps) to 29 s (36 k-points, 12 steps) on 16 vCPUs (AMD EPYC), summing to 95 s.", "r²SCAN+rVV10 single point with band energies, 3 runs (22 atoms): from 10 s (32 k-points, bands at 46 k-points) to 22 s (32 k-points, bands at 95 k-points) on 16 vCPUs (AMD EPYC), summing to 50 s.", "r²SCAN+rVV10 single point with band energies (22 atoms, 36 k-points, bands at 11 k-points): 25 s on 4 vCPUs (AMD EPYC).", "r²SCAN+rVV10 single point with Berry-phase polarisation, 16 runs (22 atoms, 60 k-points): 10 to 14 s each on 16 vCPUs (AMD EPYC), summing to 3.2 min.", "r²SCAN+rVV10 single point with Berry-phase polarisation (22 atoms, 60 k-points): 30 s on 4 vCPUs (AMD EPYC).", "The learned potential PET-OMat, screening of polarisation-switching paths (22 atoms, 6 paths): 45 s on 4 vCPUs (Intel Xeon).", "Together these used 96 vCPU-minutes."]}}